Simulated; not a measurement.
{"formula": "TaO2I", "space_group": "Cmcm", "property": "lattice thermal conductivity", "of": {"temperature_K": 300}, "method": {"name": "the phonons' Boltzmann equation with three-phonon, four-phonon and isotope scattering, and wave-like tunnelling between branches, on forces from r²SCAN+rVV10", "program": "The DFT code, phono3py 4.13 and FourPhonon 1.3, with our own scripts for the force constants", "known_error": "In our test of r²SCAN+rVV10 near 300 K on 14 crystals of layers or chains, and none of molecules, it was typically a factor of 1.4 from the measured value, and mostly too high."}, "notes": ["The conductivity is a mean over directions, for the perfect lattice as it is at 0 K, whether or not that survives to this temperature.", "The force constants were fitted to the forces in 140 randomly displaced supercells, with Born charges found by perturbation theory with r²SCAN.", "Across weak bonds the value is the least sure: in three layered crystals, other random supercells moved it by 11 to 24%, and the ratio of the best direction to the worst by up to 37%.", "The strongest bonds set the cubic forces' share, which says little of a loosely held atom.", "The carriers' medians are weighted by the heat that each mode carries, and that of the free path needn't be the product of the other two. These medians follow whichever modes still carry the heat, so more scattering can raise them.", "The carriers' speed along a direction is only its part that way, and the figures that name no direction are of the mean.", "Branches are counted from the lowest at each wavevector.", "The phonons' mesh has 1,350 wavevectors, and a listed mode's share of the heat is that of all its equivalent wavevectors together. The modes nearest Γ also stand for the longer waves that the mesh misses, so their shares, and those of the lowest frequencies, depend on the mesh.", "Tunnelling between branches is in the conductivity, and is left out of the shares of the heat and of the medians.", "The grains' walls are taken to scatter every phonon. The values by axis within one grain include tunnelling.", "The crystal is taken as perfectly ordered, and any mixing of its elements on one kind of site, as in a solid solution, would usually lower the conductivity, and greatly if their masses differ widely.", "Wavevectors q are in the reciprocal axes of the conventional cell. After ≡ comes the shortest equivalent one.", "The values leave out spin–orbit coupling."], "caution": "Some of these results are doubtful; see the notes after them.", "values": {"conductivity_W_per_m_K": 13, "conductivity_by_axis_W_per_m_K": {"a": 20, "b": 1.3, "c": 16}, "isotopically_pure_conductivity_W_per_m_K": 13, "conductivity_in_100_nm_grains_W_per_m_K": 8.6, "conductivity_by_axis_within_one_100_nm_grain_W_per_m_K": {"a": 15, "b": 0.55, "c": 10}, "frequency_below_which_heat_is_carried_in_100_nm_grains_cm-1": {"50%": 82, "90%": 288}, "percent_of_heat_by_the_lowest_three_branches_in_100_nm_grains": 40, "lattice_thermal_diffusivity_mm2_per_s": 7.0, "isochoric_heat_capacity_MJ_per_m3_K": 1.78, "heat_carriers": {"median_free_path_nm": 39, "median_speed_km_per_s": 3.0, "median_lifetime_ps": 9.7, "percent_of_heat_capacity_that_carries_half_the_heat": 3.5}, "heat_carriers_along_the_best_direction": {"median_speed_km_per_s": 4.2, "median_lifetime_ps": 7.0, "percent_of_heat_capacity_that_carries_half_the_heat": 2.4}, "heat_carriers_along_the_worst_direction": {"median_speed_km_per_s": 1.2, "median_lifetime_ps": 110, "percent_of_heat_capacity_that_carries_half_the_heat": 0.05}, "frequency_below_which_heat_is_carried_cm-1": {"50%": 76, "90%": 243}, "percent_of_heat_by_frequency_cm-1": {"0 to 50": 32, "50 to 100": 40, "100 to 150": 11, "150 to 200": 3, "200 to 250": 4, "250 to 300": 3, "300 to 350": 2, "over 350": 5}, "percent_of_heat_by_branch": {"1": 14, "2": 24, "3": 14, "4": 9, "5": 7, "6": 3, "7 to 24": 29}, "modes_that_carry_the_most_heat": [{"branch": 2, "at": "q = (0, 0, 1/15)", "equivalent_wavevectors": 2, "frequency_cm-1": 14, "speed_km_per_s": 2.3, "lifetime_ps": 480, "percent_of_heat": 1.8}, {"branch": 3, "at": "q = (0, 0, 1/15)", "equivalent_wavevectors": 2, "frequency_cm-1": 32, "speed_km_per_s": 5.2, "lifetime_ps": 73, "percent_of_heat": 1.4}, {"branch": 1, "at": "q = (0, 1/3, 1/15)", "equivalent_wavevectors": 4, "frequency_cm-1": 15, "speed_km_per_s": 2.1, "lifetime_ps": 270, "percent_of_heat": 1.3}, {"branch": 3, "at": "q = (0, 1/3, 1/15)", "equivalent_wavevectors": 4, "frequency_cm-1": 33, "speed_km_per_s": 5.0, "lifetime_ps": 40, "percent_of_heat": 1.1}, {"branch": 2, "at": "q = (1/15, 0, 0)", "equivalent_wavevectors": 2, "frequency_cm-1": 13, "speed_km_per_s": 2.1, "lifetime_ps": 350, "percent_of_heat": 1.1}, {"branch": 2, "at": "q = (1/15, 1/3, 1/15)", "equivalent_wavevectors": 8, "frequency_cm-1": 34, "speed_km_per_s": 4.0, "lifetime_ps": 28, "percent_of_heat": 0.9}, {"branch": 2, "at": "q = (2/15, 1/3, 1/15)", "equivalent_wavevectors": 8, "frequency_cm-1": 40, "speed_km_per_s": 3.9, "lifetime_ps": 35, "percent_of_heat": 0.9}, {"branch": 3, "at": "q = (0, 1/3, 0)", "equivalent_wavevectors": 2, "frequency_cm-1": 14, "speed_km_per_s": 2.4, "lifetime_ps": 250, "percent_of_heat": 0.9}], "heat_capacity_weighted_anharmonic_linewidth_percent_of_frequency": 1.6, "cubic_forces_at_classical_thermal_displacements_percent_of_harmonic": 14, "four_phonon_percent_of_heat_carrying_phonons_scattering": 12, "tunnelling_percent_of_conductivity": 1}, "structure": {"cell": {"a": 3.841, "b": 20.999, "c": 3.777}, "sites": [["Ta", "4c", 0, 0.0662, 0.25], ["O", "4c", 0, 0.5731, 0.25], ["O", "4c", 0, 0.9685, 0.25], ["I", "4c", 0, 0.8257, 0.25]], "relaxed_in": "r²SCAN+rVV10", "starting_structure": "a calculated one from the Alexandria database"}, "ground_state": {"method": "r²SCAN+rVV10", "program": "dft", "energy_above_hull_meV_per_atom": 0, "magnetic_order": "none"}, "notes_on_the_results": {"notes": ["The conductivity would be 19% higher without four-phonon scattering, and 10% lower in the relaxation-time approximation.", "Our own correction for the longest sound waves, which phono3py's mesh samples poorly, gives 6% of the conductivity.", "By the fitted force constants, the lowest optical mode at Γ is 45 cm⁻¹, moving the atoms mostly along a, with 69% of its kinetic energy on Ta and 29% on I; and the lowest mode of the waves that double the cell, at the zone-boundary point q = (1, 0, 0) ≡ (0, 1, 0), is 15 cm⁻¹, moving the atoms mostly along a, with 60% of its kinetic energy on Ta and 30% on I. Under 40 cm⁻¹ the fit can be off by tens of cm⁻¹, and can hide a weak instability. A mode can be low because its atoms are heavy, so these shares needn't show which atom is held most loosely.", "A separate calculation of its harmonic spectrum, by frozen waves, found no imaginary mode at its own wavevectors.", "The remaining notes are on the crystal's structure and ground state.", "At its size, the gap in r²SCAN+rVV10 is typically 20 to 40% too narrow, by our tests, and can be under half the real one."]}, "run_times": {"this_property": ["Drawing of randomly displaced supercells: 2 s on 4 vCPUs (AMD EPYC).", "r²SCAN+rVV10 single point, 114 runs: from 5 s (32 atoms, 12 k-points) to 33 s (40 atoms, 2×2×2 k-mesh) on 16 vCPUs, summing to 25 min.", "r²SCAN+rVV10 single point, 30 runs: from 16 s (24 atoms, 12 k-points) to 34 s (32 atoms, 9 k-points) on 4 vCPUs, summing to 13 min.", "r²SCAN DFPT permittivity and Born charges with their ground state (8 atoms, 128 k-points, further k-points of its own for the field's response): 39 s on 16 vCPUs (Intel Xeon).", "phono3py and FourPhonon, phonon Boltzmann transport with three-phonon scattering and randomly sampled four-phonon processes, after a fit of force constants to given forces (8 atoms, 1,350 three-phonon q-points): 3.8 min on 16 vCPUs (AMD EPYC).", "Together these used 8.8 vCPU-hours."]}}